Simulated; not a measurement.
{"formula": "(NH4)3Ga2(PO4)3", "space_group": "C2/c", "property": "relaxed structure and formation energy", "method": {"name": "r²SCAN", "program": "dft", "known_error": "On oxides and halides in our tests, it missed measured formation enthalpies by 0.07 eV per atom and volumes by 1% on average. Its competing phases and elements may have used any of our builds. Put on one zero, their energies agreed within 0.13 meV per atom in nine of ten, but about one magnetic run in fifty ended in another state."}, "notes": ["The hull is built from a list of measured and predicted phases of these elements, in the same method. Most of those were relaxed by a learned potential and then loosely by DFT, which in a few left the potential's cell as it was.", "The formation energy leaves out zero-point energy, which matters with so much hydrogen, and in our tests those of compounds rich in N–H bonds lay 0.06 to 0.19 eV per atom below their measured enthalpies.", "A label such as N1 counts that element's sites, in the structure's order.", "Our list of phases has no other structure of this formula, so none was compared.", "The gap in r²SCAN is typically 20 to 30% too narrow, by our tests."], "structure": {"cell": {"a": 13.373, "b": 10.222, "c": 9.063, "beta": 110.59}, "sites": [["N", "4e", 0, 0.0975, 0.25], ["N", "8f", 0.1112, 0.2047, 0.9605], ["H", "8f", 0.0415, 0.0347, 0.1998], ["H", "8f", 0.0322, 0.1758, 0.9351], ["H", "8f", 0.0527, 0.1548, 0.3335], ["H", "8f", 0.1125, 0.2568, 0.864], ["H", "8f", 0.1379, 0.2655, 0.0569], ["H", "8f", 0.1592, 0.1228, 0.978], ["Ga", "8f", 0.1669, 0.4249, 0.5781], ["P", "4e", 0, 0.505, 0.25], ["P", "8f", 0.2083, 0.1246, 0.6613], ["O", "8f", 0.0508, 0.4121, 0.3913], ["O", "8f", 0.0805, 0.404, 0.715], ["O", "8f", 0.0925, 0.1023, 0.6443], ["O", "8f", 0.2147, 0.4139, 0.1713], ["O", "8f", 0.2315, 0.0444, 0.5336], ["O", "8f", 0.2369, 0.2702, 0.6548]], "relaxed_in": "r²SCAN", "before_relaxation": {"source": "a calculated one from the Materials Project", "space_group": "C2/c", "cell": {"a": 13.431, "b": 10.368, "c": 9.176, "beta": 110.73}, "sites": [["N", "4e", 0, 0.102, 0.25], ["N", "8f", 0.1123, 0.2051, 0.9647], ["H", "8f", 0.0313, 0.0395, 0.1861], ["H", "8f", 0.0327, 0.1744, 0.9354], ["H", "8f", 0.0601, 0.1587, 0.321], ["H", "8f", 0.1147, 0.2621, 0.8731], ["H", "8f", 0.1382, 0.2607, 0.0647], ["H", "8f", 0.1609, 0.1244, 0.978], ["Ga", "8f", 0.1674, 0.4238, 0.5789], ["P", "4e", 0, 0.503, 0.25], ["P", "8f", 0.2057, 0.1245, 0.661], ["O", "8f", 0.0503, 0.4103, 0.391], ["O", "8f", 0.0811, 0.4059, 0.7173], ["O", "8f", 0.0893, 0.1017, 0.6417], ["O", "8f", 0.2177, 0.4159, 0.1723], ["O", "8f", 0.2292, 0.0483, 0.5314], ["O", "8f", 0.2366, 0.2696, 0.6602]]}}, "values": {"formation_energy_eV_per_atom": -1.47, "energy_above_hull_meV_per_atom": 0, "cohesive_energy_eV_per_atom": 4.35, "band_gap_eV": 5.03, "gap_is_direct": true, "least_direct_gap_eV": 5.03, "density_g_per_cm3": 2.74, "volume_Å3_per_atom": 9.06, "magnetic_order": "none", "dimensions_of_bonding": 3, "is_polar": false, "nearest_neighbours_Å": {"N–H": 1.02, "P–O": 1.52, "Ga–O": 1.84}, "neighbours": {"N1 and N2": "4 H at 1.02 to 1.05 Å", "H1 and H2": "1 N at 1.04 to 1.05 Å, facing 1 O at 1.71 to 1.74 Å (N–H···O 163 to 165°)", "H3": "1 N at 1.02 Å, facing 1 O at 2.68 Å (N–H···O 131°)", "H4, H5 and H6": "1 N at 1.03 Å, facing 1 O at 1.92 to 1.97 Å (N–H···O 154 to 168°)", "Ga": "5 O (1 at 1.84, 2 at 1.86 and 2 at 1.98 Å) [GaO₅ trigonal bipyramid]", "P1 and P2": "4 O at 1.52 to 1.55 Å", "O1, O2, O4, O5 and O6": "1 P at 1.54 to 1.55 Å and 1 Ga at 1.84 to 1.98 Å (P–O–Ga 131 to 138°)", "O3": "1 P at 1.52 Å"}, "lowest_mixture_of_other_formulas": [{"formula": "(NH4)4P2O7", "space_group": "C2/c", "share_of_atoms": 0.68, "formation_energy_eV_per_atom": -1.06, "structure_is_from": "the Materials Project"}, {"formula": "GaPO4", "space_group": "P3_121", "share_of_atoms": 0.234, "formation_energy_eV_per_atom": -2.312, "structure_is_from": "the Materials Project"}, {"formula": "Ga3O3(PO4)", "space_group": "R3m", "share_of_atoms": 0.086, "formation_energy_eV_per_atom": -2.212, "structure_is_from": "the Materials Project"}], "energy_above_that_mixture_meV_per_atom": -18}, "measured": ["Measured on (NH4)3Ga2(PO4)3 (monoclinic): density 2.732 g/cm³ (calculated from X-ray cell).", "Measured on (NH4)3Ga2(PO4)3 (monoclinic): density 2.73 g/cm³ (calculated from X-ray cell)."], "notes_on_the_results": {"notes": ["DFT reaches this structure both by itself and after a learned potential has taken the relaxation's first steps. No distortion of lower symmetry was looked for, except any that an order of spins or orbitals brings, so the crystal may be unstable against one.", "Through its 5 O, Ga shares corners with 5 P. Through its 4 O, P1 shares corners with 4 Ga. Through its 4 O, P2 shares corners with 3 Ga. That count leaves out N.", "The formation energy is relative to N₂ molecules, H₂ molecules, α-Ga, black P (measured enthalpies usually start from red P or else from white P, which lies higher) and O₂ molecules.", "The relaxed crystal is itself among the listed phases, one from the Materials Project, and the Materials Project or the COD lists a sample in its space group.", "No moments survive from a start with parallel spins.", "The band gap is direct, at Γ."]}, "run_times": {"relaxation_and_ground_state": ["The learned potential PET-MAD, first guess at the structure, which DFT may not use (64 atoms): 20 s on 4 vCPUs (Intel Xeon).", "r²SCAN single point, 2 runs (64 atoms, 18 k-points, spin-polarised): 14 to 15 s each on 16 vCPUs (AMD EPYC).", "r²SCAN relaxation, 3 runs (64 atoms): from 14 s (12 k-points, 6 steps) to 29 s (18 k-points, 9 steps) on 16 vCPUs (AMD EPYC), summing to 68 s.", "r²SCAN single point with band energies, 2 runs (64 atoms, 18 k-points): 11 s (bands at 5 k-points) and 33 s (bands at 68 k-points) on 16 vCPUs (AMD EPYC).", "Together these used 39 vCPU-minutes."]}}